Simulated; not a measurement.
{"formula": "Gd6Mg23C", "space_group": "Fm-3m", "property": "orbital make-up of the electronic states", "method": {"name": "r²SCAN, with Löwdin's projections of the states", "program": "our DFT code", "known_error": "In our tests on 61 crystals, our DFT code and VASP agreed within 0.05 eV on a centre and 1 point on a share nine times in ten, but another choice of orbitals often changes a share by 10 to 60% of itself, and typically moves a centre by 0.1 eV, or by 0.3 for an early metal's d and 0.7 for a metal's p."}, "notes": ["Our DFT code projects the states on free atoms' orbitals, made orthogonal by Löwdin's method, and our own script averages over energy, so counts and shares are approximate.", "A shell's centre is the mean energy of the middle 80% of its filled states, over all its element's atoms, and its marks are the means around their 10% and 90% points. Its count includes its share of the bonds, so a formally empty shell has one too.", "r²SCAN puts Gd's filled 4f states about 3 eV too high, and its empty ones too low.", "Energies are from the Fermi level, and states are counted down to −12 eV, or −17 for Gd 5d and C 2p. A shell may have gaps between its marks, so its centre is a mean and needn't be a level. Weight in a distant band can pull a mark far out, and the centre too.", "Densities of states are of both spins, and are converged to about 5%, except beside narrow peaks and in dips. Those at the Fermi level are averaged over about 0.1 eV, so beside a steep edge they take in its tail.", "The d shell of Gd is wide enough to take in part of the neighbours' states, so its weight in the filled states and at the Fermi level can be too high.", "These states are calculated without spin–orbit coupling, which would split Gd 4f.", "The remaining notes are on the crystal's structure and ground state.", "r²SCAN can choose the wrong magnetic order in a metal."], "caution": "Some of these results are doubtful; see the notes after them.", "values": {"filled_shells": {"Gd 5d": {"electrons_per_atom": 2.6, "centre_eV": -1.42, "lower_mark_eV": -3.7, "upper_mark_eV": -0.2}, "Gd 4f": {"electrons_per_atom": 7.0, "centre_eV": -5.62, "lower_mark_eV": -5.7, "upper_mark_eV": -5.6}, "C 2p": {"electrons_per_atom": 3.3, "centre_eV": -2.18, "lower_mark_eV": -3.1, "upper_mark_eV": -1.2}}, "states_at_the_fermi_level_per_eV_per_atom": 0.49, "mean_states_per_eV_per_atom_in_ranges_from_the_fermi_level": {"−1.5 to 0 eV": 0.54, "−0.3 to 0 eV": 0.51, "0 to 0.3 eV": 0.45, "0 to 1.5 eV": 0.77}, "shares_at_the_fermi_level_percent": {"Gd 5d": 39, "Gd 4f": 1, "C 2p": 1, "the rest": 59}, "states_at_the_fermi_level_per_eV_per_atom_of_its_element": {"Gd 5d": 0.97, "Gd 4f": 0.029, "C 2p": 0.15}}, "structure": {"cell": {"a": 14.257}, "sites": [["Gd", "24e", 0.3213, 0, 0], ["Mg", "4a", 0, 0, 0], ["Mg", "24d", 0, 0.25, 0.25], ["Mg", "32f", 0.12, 0.12, 0.12], ["Mg", "32f", 0.329, 0.329, 0.329], ["C", "4b", 0.5, 0.5, 0.5]], "relaxed_in": "r²SCAN", "starting_structure": "a measured one from the Crystallography Open Database"}, "ground_state": {"method": "r²SCAN", "program": "our DFT code", "energy_above_hull_meV_per_atom": 0, "magnetic_order": "antiferromagnetic"}, "notes_on_the_results": {"notes": ["Within 1.5 eV of the Fermi level the density of states, per eV and atom and averaged over about 0.1 eV, is highest (3.95) at the upper end of that range. Within 1.5 eV of the Fermi level it is lowest (0.37) at +0.45 eV.", "The rest of the states lies in shells that aren't named, such as most elements' outer s, or in no orbital, as between the atoms. At the Fermi level it is so large that the named shells are a poor description. Most metals' empty p shells aren't projected on, so their neighbours' counts and shares take in part of that weight.", "The remaining notes are on the crystal's structure and ground state.", "In its magnetic order, a distortion strains the crystal by up to 0.3%, which is averaged out in the structure that is given."]}, "run_times": {"this_property": ["Our DFT code, r²SCAN single point with density of states (60 atoms, 48 k-points, 245-point k-mesh for the density of states, spin-polarised): 14 min on 16 vCPUs (AMD EPYC)."]}}